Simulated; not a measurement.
{"formula": "Ca3MgCu3", "space_group": "P2_1/m", "property": "relaxed structure and formation energy", "method": {"name": "r²SCAN", "program": "dft", "known_error": "On alloys and other crystals with few anions or none in our tests, it missed measured formation enthalpies by 0.05 eV per atom and volumes by 1.5% on average. Its competing phases and elements may have used any of our builds. Put on one zero, their energies agreed within 0.13 meV per atom in nine of ten, but about one magnetic run in fifty ended in another state."}, "notes": ["A learned potential took the relaxation's first steps, and DFT finished it. No distortion of lower symmetry was looked for, except any that an order of spins or orbitals brings, so the crystal may be unstable against one.", "The hull is built from a list of measured and predicted phases of these elements, in the same method. Most of those were relaxed by a learned potential and then loosely by DFT, which in a few left the potential's cell as it was.", "In our tests the cohesive energies of 22 transition metals missed by 0.4 eV per atom on average, and a compound carries its elements' errors in proportion.", "The states at the Fermi level are averaged over about 0.1 eV.", "A label such as Ca1 counts that element's sites, in the structure's order.", "The formation energy is relative to fcc Ca, hcp Mg and fcc Cu."], "values": {"formation_energy_eV_per_atom": -0.091, "energy_above_hull_meV_per_atom": 23, "cohesive_energy_eV_per_atom": 2.9, "band_gap_eV": 0.0, "states_at_fermi_level_per_eV_per_atom": 0.55, "unenhanced_sommerfeld_coefficient_mJ_per_K2_per_mol_of_atoms": 1.3, "density_g_per_cm3": 3.18, "volume_Å3_per_atom": 24.97, "magnetic_order": "none", "dimensions_of_bonding": 3, "is_polar": false, "nearest_neighbours_Å": {"Cu–Cu": 2.44, "Mg–Cu": 2.63, "Ca–Cu": 2.91}, "neighbours": {"Ca1": "6 Cu at 2.93 to 3.04 Å, 2 Mg at 3.31 Å and 6 Ca at 3.85 to 4.01 Å", "Ca2": "4 Cu (3 at 3.14 and 1 at 3.18 Å), 2 Mg at 3.44 Å and 5 Ca (2 at 3.92, 1 at 4.01 and 2 at 4.07 Å)", "Ca3": "6 Cu at 2.91 to 3.09 Å, 3 Mg (2 at 3.53 and 1 at 3.57 Å) and 5 Ca (2 at 3.85, 1 at 4.00 and 2 at 4.07 Å)", "Mg": "5 Cu at 2.63 to 2.80 Å and 7 Ca at 3.31 to 3.57 Å", "Cu1 and Cu2": "2 Cu at 2.44 to 2.45 Å (118 to 119° apart), 1 Mg at 2.75 to 2.80 Å and 6 Ca at 2.93 to 3.14 Å", "Cu3": "2 Cu at 2.55 Å, 3 Mg (1 at 2.63 and 2 at 2.67 Å) and 4 Ca (1 at 2.91, 2 at 3.02 and 1 at 3.18 Å)"}, "lowest_mixture_of_other_formulas": [{"formula": "CaCu", "space_group": "P2_1/m", "share_of_atoms": 0.679, "formation_energy_eV_per_atom": -0.108, "structure_is_from": "the Materials Project"}, {"formula": "CaMg2", "space_group": "P6_3/mmc", "share_of_atoms": 0.214, "formation_energy_eV_per_atom": -0.131, "structure_is_from": "the Materials Project"}, {"formula": "CaCu5", "space_group": "P6/mmm", "share_of_atoms": 0.107, "formation_energy_eV_per_atom": -0.115, "structure_is_from": "the Materials Project"}], "energy_above_that_mixture_meV_per_atom": 23}, "structure": {"cell": {"a": 8.889, "b": 4.202, "c": 10.052, "beta": 111.41}, "sites": [["Ca", "2e", 0.0331, 0.25, 0.2633], ["Ca", "2e", 0.6756, 0.25, 0.4166], ["Ca", "2e", 0.6901, 0.25, 0.8726], ["Mg", "2e", 0.2759, 0.25, 0.8362], ["Cu", "2e", 0.051, 0.25, 0.9715], ["Cu", "2e", 0.0543, 0.25, 0.5612], ["Cu", "2e", 0.5278, 0.25, 0.0768]], "relaxed_in": "r²SCAN", "before_relaxation": {"source": "a calculated one from the Alexandria database", "space_group": "P2_1/m", "cell": {"a": 8.965, "b": 4.217, "c": 10.064, "beta": 111.41}, "sites": [["Ca", "2e", 0.0335, 0.25, 0.2632], ["Ca", "2e", 0.6746, 0.25, 0.4184], ["Ca", "2e", 0.6891, 0.25, 0.8695], ["Mg", "2e", 0.2764, 0.25, 0.8359], ["Cu", "2e", 0.0546, 0.25, 0.9709], ["Cu", "2e", 0.058, 0.25, 0.5635], ["Cu", "2e", 0.5271, 0.25, 0.0794]]}}, "notes_on_the_results": {"notes": ["Another structure of this formula, one from Alexandria in space group Cmcm, lies 4 meV per atom below the crystal, which counts as a tie, and its volume is about 7% smaller.", "No lower state came from starting with parallel or opposed spins."]}, "run_times": {"relaxation_and_ground_state": ["The learned potential PET-MAD, first guess at the structure, which DFT may not use (14 atoms): 9 s on 4 vCPUs (AMD EPYC).", "r²SCAN single point, 2 runs (14 atoms): 10 s (100 k-points, light settings) and 2.4 min (32 k-points, spin-polarised) on 4 vCPUs.", "r²SCAN single point, 11 runs (14 atoms): from 15 s to 65 s (both of those: 100 k-points, spin-polarised, light settings) on 16 vCPUs, summing to 6.0 min.", "r²SCAN relaxation, 2 runs (14 atoms): 28 s (120 k-points, 5 steps) and 33 s (270 k-points, 4 steps) on 16 vCPUs (Intel Xeon).", "r²SCAN single point with band energies (14 atoms, 120 k-points, bands at 200 k-points): 20 s on 16 vCPUs (Intel Xeon).", "Together these used 2.1 vCPU-hours."]}}